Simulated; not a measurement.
{"formula": "AgCu2PS4", "space_group": "Pmn2_1", "property": "lattice thermal conductivity", "of": {"temperature_K": 600}, "method": {"name": "the phonons' Boltzmann equation with three-phonon, four-phonon and isotope scattering, and wave-like tunnelling between branches, on forces from r²SCAN", "program": "The DFT code, phono3py 4.13 and FourPhonon 1.3, with our own scripts for the force constants", "known_error": "In our tests near 300 K, some in PBEsol, crystals that were too anharmonic for this method or had imaginary modes came out at 0.3 to 4 times the measured value."}, "notes": ["The crystal is taken as perfectly ordered, and any mixing of its elements on one kind of site, as in a solid solution, would usually lower the conductivity, and greatly if their masses differ widely.", "Wavevectors q are in the reciprocal axes of the conventional cell.", "The remaining notes are on the crystal's structure and ground state.", "r²SCAN puts Cu's and Ag's filled d levels too high, so such a compound's gap is typically 0.6 to 1.1 eV too narrow, and can close."], "caution": "Some of these results are doubtful; see the notes after them.", "values": {"conductivity_W_per_m_K": null}, "structure": {"cell": {"a": 7.633, "b": 6.267, "c": 6.176}, "sites": [["Ag", "2a", 0, 0.1486, 0], ["Cu", "4b", 0.2486, 0.3187, 0.5009], ["P", "2a", 0, 0.8129, 0.5085], ["S", "2a", 0, 0.1343, 0.5937], ["S", "2a", 0, 0.779, 0.174], ["S", "4b", 0.2204, 0.6622, 0.6333]], "relaxed_in": "r²SCAN", "starting_structure": "a calculated one from the Materials Project"}, "ground_state": {"method": "r²SCAN", "program": "dft", "energy_above_hull_meV_per_atom": 0, "magnetic_order": "none"}, "notes_on_the_results": {"notes": ["The conductivity isn't settled at 600 K, since in displacements as large as thermal motion's the cubic forces are 31.4% of the harmonic ones, and we trust this perturbation theory only up to 30%. The fitted force constants give no imaginary phonon.", "Its phonons' widths are on average 11.3% of their frequencies, where we trust this perturbation theory only up to 8%. The solution itself came to 0.70 W/(m K), as a mean over directions. That and the figures below may be far off, and count as no values. In our tests, crystals that were too anharmonic mostly came out at 0.4 to 0.9 times their measured conductivities, but CuI at 4 times. The force constants were fitted to the forces in 86 randomly displaced supercells, with Born charges found by perturbation theory with r²SCAN.", "By direction, the solution came to 0.76 W/(m K) along a, 0.65 along b and 0.69 along c.", "The heat capacity is 2.17 MJ/(m³ K). In displacements as large as classical thermal motion's, the cubic forces are 31% of the harmonic ones. The strongest bonds set that figure, which says little of a loosely held atom. Over all the modes, most of which carry little heat, the phonons' widths are on average 11.3% of their frequencies. Four-phonon collisions make 29% of the scattering of those that carry the heat.", "Half of the heat is carried by phonons below 27 cm⁻¹, and nine tenths below 79, in a spectrum that reaches 517 and whose widest gap runs from 384 to 473. Half is carried by free paths of over 25 nm, in modes that hold 0.17% of the heat capacity. Half is carried by phonons that are faster than 2.1 km/s, and half by those that live longer than 11 ps. These medians follow whichever modes still carry the heat, so more scattering can raise them.", "By frequency, in steps of 20 cm⁻¹ from zero, the shares of the heat are 26, 51, 7, 5, 4, 1 and 1%, with 5% above 140. By branch, counted from the lowest at each wavevector, the first 6 carry 27, 40, 14, 2, 1 and 1%, and the other 42 together 15%.", "These are the 8 modes with the largest shares of the heat on this mesh of 441 wavevectors, each with its number of equivalent wavevectors, its frequency, speed and lifetime, and their joint share: branch 2 at q = (0, 1/7, 0), ×2, 18 cm⁻¹, 2.2 km/s, 40 ps, 6.1%; branch 2 at q = (1/7, 0, 0), ×2, 16 cm⁻¹, 2.5 km/s, 38 ps, 5.7%; branch 1 at q = (0, 0, 1/9), ×2, 12 cm⁻¹, 2.0 km/s, 59 ps, 5.4%; branch 3 at q = (1/7, 0, 0), ×2, 31 cm⁻¹, 4.4 km/s, 11 ps, 5.2%; branch 2 at q = (1/7, 0, 1/9), ×4, 24 cm⁻¹, 2.5 km/s, 20 ps, 5.1%; branch 2 at q = (0, 1/7, 1/9), ×4, 27 cm⁻¹, 2.5 km/s, 16 ps, 4.7%; branch 3 at q = (0, 1/7, 0), ×2, 36 cm⁻¹, 3.9 km/s, 8.6 ps, 4.0%; branch 2 at q = (1/7, 1/7, 0), ×4, 23 cm⁻¹, 2.2 km/s, 16 ps, 3.5%. The modes nearest Γ also stand for the longer waves that the mesh misses, so their shares, and those of the lowest frequencies, depend on the mesh. The four-phonon rates are sampled at random, so the lifetime and share of a mode that is scattered mostly that way can be far off.", "It would be 35% higher without four-phonon scattering, the same with one isotope of each element, and the same by relaxation times, which treat every collision as resisting the flow. Tunnelling between modes gives 34% of it, or 0.24 W/(m K), which is left out of the shares of the heat above. Tunnelling isn't calculated again for any figure in grains, with one isotope or without four-phonon scattering. Our own correction for the longest sound waves, which phono3py's mesh samples poorly, gives 16% of the conductivity. In grains of 100 nm, whose walls scatter every phonon, it is 0.58 W/(m K), or 83% as much.", "At 600 K its phonons are strongly damped. Heat then also shifts their frequencies, which is left out, and can change the value by a third or more.", "A separate calculation of its harmonic spectrum, by frozen waves, found no imaginary mode at its own wavevectors."]}, "run_times": {"this_property": ["Drawing of randomly displaced supercells: 2 s on 4 vCPUs (AMD EPYC).", "r²SCAN single point, 90 runs: from 15 s (48 atoms, 2×2×2 k-mesh) to 99 s (80 atoms, 4 k-points) on 16 vCPUs, summing to 66 min.", "r²SCAN DFPT permittivity and Born charges with their ground state (16 atoms, 54 k-points, 360-point k-mesh for the field's response in a reduced basis): 8.9 min on 16 vCPUs (Intel Xeon).", "phono3py and FourPhonon, phonon Boltzmann transport with three-phonon scattering and randomly sampled four-phonon processes, after a fit of force constants to given forces (16 atoms, 441 three-phonon q-points): 3.3 min on 16 vCPUs (AMD EPYC).", "Together these used 21 vCPU-hours."]}}